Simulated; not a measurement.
{"formula": "AgCo5S8", "space_group": "F-43m", "property": "relaxed structure and formation energy", "method": {"name": "r²SCAN", "program": "dft", "known_error": "On magnetic metals in our tests, it missed measured formation enthalpies by 0.08 eV per atom and volumes by 2% on average. Its competing phases and elements may have used any of our builds. Put on one zero, their energies agreed within 0.13 meV per atom in nine of ten, but about one magnetic run in fifty ended in another state."}, "notes": ["A learned potential took the relaxation's first steps, and DFT finished it. No distortion of lower symmetry was looked for, except any that an order of spins or orbitals brings, so the crystal may be unstable against one.", "The hull is built from a list of measured and predicted phases of these elements, in the same method. Most of those were relaxed by a learned potential and then loosely by DFT, which in a few left the potential's cell as it was.", "In our tests the cohesive energies of 22 transition metals missed by 0.4 eV per atom on average, and a compound carries its elements' errors in proportion.", "The states at the Fermi level are averaged over about 0.1 eV.", "A label such as Co1 counts that element's sites, in the structure's order.", "Our list of phases has no other structure of this formula, so none was compared.", "Without a U, r²SCAN can turn an insulating sulfide or selenide with moments into a metal, as r²SCAN did GaV₄S₈ in our tests, though most such metals had no gap in HSE06 either.", "r²SCAN can give a metal moments that are too large, or that the real one lacks, and can choose the wrong order."], "caution": "Some of these results are doubtful; see the notes after them.", "structure": {"cell": {"a": 9.583}, "sites": [["Ag", "4a", 0, 0, 0], ["Co", "4c", 0.25, 0.25, 0.25], ["Co", "16e", 0.6262, 0.6262, 0.6262], ["S", "16e", 0.3865, 0.3865, 0.3865], ["S", "16e", 0.8566, 0.8566, 0.8566]], "relaxed_in": "r²SCAN", "before_relaxation": {"source": "a guess, made by putting other elements into a known structure and scaling its cell", "space_group": "F-43m", "cell": {"a": 9.539}, "sites": [["Ag", "4a", 0, 0, 0], ["Co", "4c", 0.25, 0.25, 0.25], ["Co", "16e", 0.6256, 0.6256, 0.6256], ["S", "16e", 0.3825, 0.3825, 0.3825], ["S", "16e", 0.8623, 0.8623, 0.8623]]}}, "values": {"formation_energy_eV_per_atom": -0.464, "energy_above_hull_meV_per_atom": 20, "cohesive_energy_eV_per_atom": 4.05, "band_gap_eV": 0.0, "states_at_fermi_level_per_eV_per_atom": 0.32, "unenhanced_sommerfeld_coefficient_mJ_per_K2_per_mol_of_atoms": 0.74, "density_g_per_cm3": 4.97, "volume_Å3_per_atom": 15.71, "magnetic_order": "ferromagnetic", "kind_of_order_is_decided_in_this_method": true, "net_moment_μB_per_formula_unit": 2.0, "dimensions_of_bonding": 3, "is_polar": false, "nearest_neighbours_Å": {"Co–S": 2.22, "Ag–S": 2.38}, "neighbours": {"Ag": "4 S at 2.38 Å [AgS₄ tetrahedron]", "Co1": "4 S at 2.26 Å [CoS₄ tetrahedron]", "Co2": "6 S (3 at 2.22 and 3 at 2.30 Å) [CoS₆ octahedron, angles 81 to 97°]", "S1": "4 Co (1 at 2.26 and 3 at 2.30 Å)", "S2": "3 Co at 2.22 Å and 1 Ag at 2.38 Å"}, "shortest_distances_of_other_pairs_Å": {"Co–Co": 3.36, "Ag–Co": 3.97}, "lowest_mixture_of_other_formulas": [{"formula": "Co3S4", "space_group": "Fd-3m", "share_of_atoms": 0.5, "formation_energy_eV_per_atom": -0.541, "structure_is_from": "the Materials Project"}, {"formula": "AgCoS2", "space_group": "R-3m", "share_of_atoms": 0.286, "formation_energy_eV_per_atom": -0.405, "structure_is_from": "OQMD"}, {"formula": "CoS2", "space_group": "Pa-3", "share_of_atoms": 0.214, "formation_energy_eV_per_atom": -0.46, "structure_is_from": "the Materials Project"}], "energy_above_that_mixture_meV_per_atom": 20}, "notes_on_the_results": {"notes": ["Through its 4 S, Ag shares corners with 12 Co. Through its 4 S, Co1 shares corners with 12 Co (Co–S–Co 121°). Through its 6 S, Co2 shares edges with 6 Co, and corners with 3 Ag and 3 Co (Co–S–Co 121°).", "The formation energy is relative to fcc Ag, ferromagnetic fcc Co (lower in r²SCAN than its usual form) and orthorhombic S₈.", "The Co ions lie on a symmetry axis and, by a rough count from the net moment, may have their d level partly filled. Uniform strains that split it led to no clearly lower state, but no run started from a Jahn–Teller distortion that alternates from ion to ion. So r²SCAN could have missed a gap that needs such a distortion, or an order of the orbitals or charges."]}, "run_times": {"relaxation_and_ground_state": ["The learned potential PET-OMat, first guess at the structure, which DFT may not use (14 atoms): 9 s on 4 vCPUs (AMD EPYC).", "r²SCAN single point, 19 runs (14 atoms): from 10 s (4×4×4 k-mesh, spin-polarised, light settings) to 53 s (5×5×5 k-mesh, spin-polarised, light settings) on 4 vCPUs (AMD EPYC), summing to 7.8 min.", "r²SCAN single point, 13 runs (spin-polarised): from 15 s (14 atoms, 6×6×6 k-mesh, light settings) to 94 s (56 atoms, 128 k-points) on 16 vCPUs (AMD EPYC), summing to 8.7 min.", "r²SCAN relaxation (14 atoms, 6×6×6 k-mesh, spin-polarised, 5 steps): 14 s on 16 vCPUs (AMD EPYC).", "r²SCAN single point with band energies, 2 runs (14 atoms, 8×8×8 k-mesh, spin-polarised): 19 s (bands at 8 k-points) and 22 s (bands at 45 k-points) on 16 vCPUs (AMD EPYC).", "Together these used 3.1 vCPU-hours."]}}